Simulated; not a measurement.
{"formula": "MgCo2", "space_group": "P6_3/mmc", "property": "band gap", "method": {"name": "HSE06, without phonons or spin–orbit coupling", "program": "dft", "known_error": "In our tests HSE06 closed several narrow gaps, of up to 0.3 eV, and an optical one of 0.75 eV. A zero can also be false where the real crystal has a lower symmetry."}, "notes": ["The remaining notes are on the crystal's structure and ground state.", "r²SCAN puts the magnetic metals Cr, Fe and Co too low in energy beside many of their compounds, so one that has been made can seem unstable, most of all where that element is among its competing phases.", "r²SCAN can give a metal moments that are too large, or that the real one lacks, and can choose the wrong order."], "values": {"band_gap_eV": 0.0}, "structure": {"cell": {"a": 4.817, "c": 7.885}, "sites": [["Mg", "4f", "1/3", "2/3", 0.0619], ["Co", "2a", 0, 0, 0], ["Co", "6h", 0.8306, 0.6612, 0.25]], "relaxed_in": "r²SCAN", "starting_structure": "a calculated one from the Materials Project"}, "ground_state": {"method": "r²SCAN", "program": "dft", "energy_above_hull_meV_per_atom": 24, "band_gap_eV": 0.0, "magnetic_order": "ferromagnetic"}, "notes_on_the_results": {"notes": ["Neither spin has a gap at the Fermi level in HSE06.", "The remaining notes are on the crystal's structure and ground state.", "Another structure of this formula, in space group P6_3/mmc too but with its atoms arranged differently, lies 5 meV per atom below the crystal."]}, "run_times": {"this_property": ["HSE06 single point with band energies (12 atoms, 144 k-points, bands at 6 k-points, spin-polarised): 7.1 min on 16 vCPUs (AMD EPYC).", "HSE06 single point, with its SCF unconverged, 2 runs (12 atoms, 144 k-points, spin-polarised): 91 s to 3.8 min each on 16 vCPUs.", "Together these used 3.3 vCPU-hours."]}}